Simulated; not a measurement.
{"formula": "LiEuP4O12", "space_group": "C2/c", "property": "band gap", "method": {"name": "HSE06, without phonons or spin–orbit coupling", "program": "dft", "known_error": "We have no test on trivalent europium, whose empty 4f level may set the gap, and in our tests on three chalcogenides of divalent europium, whose gaps start from 4f levels, HSE06 was 1 to 1.5 eV narrower than the measured gap."}, "notes": ["HSE06's band edges were sought on its k-mesh, at points where the ground state's bands lie at or near their edges, and where its own levels pointed to a narrower gap. So a place that symmetry doesn't fix is usually taken from those bands, and is only rough.", "HSE06 with spin–orbit coupling isn't set up here for magnets.", "Spin–orbit coupling, which is left out, splits a partly filled f shell, and may change this gap markedly.", "Coordinates of k are in the reciprocal axes of the conventional cell.", "The remaining notes are on the crystal's structure and ground state.", "r²SCAN puts Eu's filled 4f levels too high, which narrows the gap of a compound of divalent Eu or closes it, and its volume can be 5% too small. It also binds trivalent Eu too weakly, by about 0.6 eV for each Eu atom beyond its usual error, in our test against measurement.", "r²SCAN can choose the wrong magnetic order, or give one to a crystal that really has none."], "caution": "The crystal's structure or ground state is in some doubt; see the notes after the results.", "values": {"band_gap_eV": 3.69, "gap_type": "direct", "valence_top_at": "near k = (0, 0.33, 0)", "conduction_bottom_at": "near k = (0, 0.33, 0)", "least_direct_gap_eV": 3.69, "band_gap_with_spin_orbit_eV": null}, "structure": {"cell": {"a": 16.35, "b": 7.051, "c": 9.704, "beta": 126.11}, "sites": [["Li", "4e", 0, 0.2027, 0.25], ["Eu", "4e", 0, 0.6989, 0.25], ["P", "8f", 0.1376, 0.0586, 0.1614], ["P", "8f", 0.1478, 0.3414, 0.5958], ["O", "8f", 0.0646, 0.0067, 0.2009], ["O", "8f", 0.0732, 0.4046, 0.4159], ["O", "8f", 0.1138, 0.2226, 0.047], ["O", "8f", 0.1284, 0.3812, 0.7249], ["O", "8f", 0.1591, 0.1173, 0.5842], ["O", "8f", 0.2439, 0.0862, 0.3432]], "relaxed_in": "r²SCAN", "starting_structure": "a calculated one from the Materials Project"}, "ground_state": {"method": "r²SCAN", "program": "dft", "energy_above_hull_meV_per_atom": 0, "band_gap_eV": 0.78, "magnetic_order": "ferromagnetic", "kind_of_order_is_decided_in_this_method": false}, "notes_on_the_results": {"notes": ["Both edges belong to the majority spin.", "The conduction bands are as low at the zone-boundary point k = (0.5, 0.5, 0), to within 0.01 eV.", "The remaining notes are on the crystal's structure and ground state.", "Its Eu has a moment of about 6 μB, which marks it as trivalent, or nearly so. The real trivalent ion has no moment in its ground state, since its orbital moment, which is left out here, cancels its spin. r²SCAN also puts its one empty majority-spin 4f level at or just above the Fermi level, which closes any real gap or makes it far too narrow.", "The magnetic order is undecided, since the lowest states are too close to rank with confidence."]}, "run_times": {"this_property": ["HSE06 single point with band energies (36 atoms, 3×3×3 k-mesh, bands at 7 k-points, spin-polarised): 2.4 min on 16 vCPUs (AMD EPYC)."]}}